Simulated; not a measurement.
{"formula": "LaO", "space_group": "Fddd", "property": "relaxed structure and formation energy", "method": {"name": "r²SCAN+rVV10", "program": "dft", "known_error": "On compounds with a large volume per atom in our tests, it missed measured formation enthalpies by 0.06 eV per atom and volumes by 1.7% on average. Its competing phases and elements may have used any of our builds. Put on one zero, their energies agreed within 0.13 meV per atom in nine of ten, but about one magnetic run in fifty ended in another state."}, "notes": ["A learned potential took the relaxation's first steps, and DFT finished it. No distortion of lower symmetry was looked for, except any that an order of spins or orbitals brings, so the crystal may be unstable against one.", "The formation energy is relative to double hcp La and O₂ molecules.", "Without a U, r²SCAN+rVV10 can turn an insulating oxide or halide with moments into a metal."], "caution": "Some of these results are doubtful; see the notes after them.", "structure": {"origin_choice": 2, "cell": {"a": 7.859, "b": 8.988, "c": 11.295}, "sites": [["La", "16f", 0.125, 0.3331, 0.125], ["O", "16g", 0.125, 0.125, 0.2552]], "relaxed_in": "r²SCAN+rVV10", "before_relaxation": {"source": "a calculated one from the Alexandria database", "space_group": "Fddd", "origin_choice": 2, "cell": {"a": 7.862, "b": 9.126, "c": 11.278}, "sites": [["La", "16f", 0.125, 0.3309, 0.125], ["O", "16g", 0.125, 0.125, 0.2562]]}}, "values": {"formation_energy_eV_per_atom": -3.069, "cohesive_energy_eV_per_atom": 6.61, "band_gap_eV": 0.0, "states_at_fermi_level_per_eV_per_atom": 0.07, "unenhanced_sommerfeld_coefficient_mJ_per_K2_per_mol_of_atoms": 0.16, "density_g_per_cm3": 5.16, "volume_Å3_per_atom": 24.93, "magnetic_order": "antiferromagnetic", "kind_of_order_is_decided_in_this_method": true, "net_moment_μB_per_formula_unit": 0.0, "dimensions_of_bonding": 3, "is_polar": false, "nearest_neighbours_Å": {"La–O": 2.38}, "neighbours": {"La": "4 O (2 at 2.38 and 2 at 2.42 Å) [LaO₄, with angles of 76, 77, 118 and 162°]", "O": "4 La (2 at 2.38 and 2 at 2.42 Å)"}, "shortest_distances_of_other_pairs_Å": {"La–La": 3.74}, "energy_above_hull_meV_per_atom": null}, "measured": ["Measured on LaO (NaCl type, Fm-3m): band gap 0 eV (metallic, no gap)."], "notes_on_the_results": {"notes": ["The energy above the hull has no value, since the competing phases weren't searched for spins that no one atom holds, which could lower them too. Nor were the elements, so the formation energy may be too low. The crystal's state without spin lies at least 72 meV per atom above the hull, by our list of measured and predicted phases in the same method, and perhaps much more. Another structure of this formula, one from the Materials Project in space group Fm-3m, lies 72 meV per atom below the crystal's state without spin.", "The states at the Fermi level are averaged over about 0.1 eV. Its bands overlap so little that this average may be what gives it most of them, so they and the Sommerfeld coefficient are only rough.", "Through its 4 O, La shares edges with 3 La, and corners with 6 La (La–O–La 112 to 118°).", "The spin density's absolute value adds up to 0.42 μB per formula unit, and the moments within atomic spheres, without their signs, to 0.03. Before it's relaxed, this state lies 9.7 meV per atom below the one without spin. DFT often gives a metal weak moments that the real one lacks, so this one's may not be real.", "In its magnetic order, a distortion strains the crystal by up to 0.4% and shifts atoms by up to 0.03 Å, which is averaged out in the structure that is given.", "Any gap is under 0.05 eV, as the valence and conduction bands touch or nearly do. They are at most 0.01 eV apart."]}, "run_times": {"relaxation_and_ground_state": ["The learned potential PET-MAD, first guess at the structure, which DFT may not use (8 atoms): 18 s on 4 vCPUs (AMD EPYC).", "r²SCAN+rVV10 single point, 22 runs: from 7 s (8 atoms, 96 k-points, light settings) to 2.5 min (16 atoms, 64 k-points, spin-polarised, light settings) on 4 vCPUs, summing to 25 min.", "r²SCAN+rVV10 single point, 3 runs: from 11 s (8 atoms, 8×8×8 k-mesh) to 10 min (16 atoms, 256 k-points, spin-polarised) on 16 vCPUs, summing to 11 min.", "r²SCAN+rVV10 relaxation, 2 runs (5 steps): 7 s (8 atoms, 192 k-points) and 55 s (16 atoms, 90 k-points, spin-polarised) on 16 vCPUs.", "r²SCAN+rVV10 single point with band energies, 3 runs (16 atoms, 256 k-points, spin-polarised): from 1.8 min (bands at 15 k-points) to 8.4 min (bands at 324 k-points) on 16 vCPUs (Intel Xeon), summing to 17 min.", "Together these used 9.4 vCPU-hours."]}}